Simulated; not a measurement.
{"formula": "CsNa2As", "space_group": "Pmmn", "property": "spin–orbit splittings at the band edges", "method": {"name": "r²SCAN with spin–orbit coupling", "program": "dft", "known_error": "In our tests on 11 semiconductors with no atom heavier than tellurium, r²SCAN's split-off energies were typically 5% under the measured ones (in Carrier and Wei, arXiv:cond-mat/0403409), while its gaps are usually too narrow, and its spin splittings have had only one test against measurement (Sakano et al., arXiv:1205.3005)."}, "notes": ["The bands, and so the gap, were made self-consistent with spin–orbit coupling, with no atom moved.", "The crystal has an inversion, which with time reversal keeps every level twofold, so no band's spins are split.", "Coordinates of k are in the reciprocal axes of the conventional cell."], "caution": "The crystal's structure or ground state is in some doubt; see the notes after the results.", "values": {"r²SCAN_gap_without_the_coupling_eV": 0.64, "r²SCAN_gap_with_the_coupling_eV": 0.62, "valence_top_at": "zone-boundary point k = (0, 0, 0.5)", "conduction_bottom_at": "Γ", "valence_spin_splitting_meV": 0, "valence_spin_splitting_coefficient_α_eV_Å": 0, "conduction_spin_splitting_meV": 0, "conduction_spin_splitting_coefficient_α_eV_Å": 0}, "structure": {"origin_choice": 2, "cell": {"a": 5.065, "b": 7.085, "c": 7.379}, "sites": [["Cs", "2a", 0.25, 0.25, 0.0773], ["Na", "4e", 0.25, 0.0365, 0.6053], ["As", "2b", 0.25, 0.75, 0.3114]], "relaxed_in": "r²SCAN+rVV10", "starting_structure": "a calculated one, made by putting other elements into a structure from the Materials Project or the Crystallography Open Database and relaxing it with the learned potential PET-OMat"}, "ground_state": {"method": "r²SCAN+rVV10", "program": "dft", "energy_above_hull_meV_per_atom": 4, "magnetic_order": "none"}, "notes_on_the_results": {"notes": ["Without the coupling, neither edge is a threefold level that lies clear of the other bands, so no split-off energy is given.", "The remaining notes are on the crystal's structure and ground state.", "At its size, the gap in r²SCAN+rVV10 is typically 20 to 40% too narrow, by our tests, and can be under half the real one."]}, "run_times": {"this_property": ["r²SCAN single point, 2 runs (8 atoms): 11 s (54 k-points) and 13 s (144 k-points) on 4 vCPUs (Intel Xeon).", "r²SCAN single point with band energies (8 atoms, 90 k-points, bands at 110 k-points): 12 s on 16 vCPUs (Intel Xeon).", "r²SCAN single point with band energies (8 atoms, 90 k-points, bands at 8 k-points): 14 s on 4 vCPUs (Intel Xeon).", "r²SCAN+SOC single point with band energies (8 atoms, 54 k-points, with a search for the band edges over many further k-points): 9 s on 16 vCPUs (Intel Xeon).", "Together these used 8.1 vCPU-minutes."]}}